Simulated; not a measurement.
{"formula": "AgInSn2Br6", "space_group": "R3", "property": "effective masses", "method": {"name": "r²SCAN+rVV10 without spin–orbit coupling or phonons, as the bare bands' conductivity masses, averaged over each edge's carriers at 300 K", "program": "The DFT code and BoltzTraP2 26.3.1", "known_error": "In our tests against HSE06 with spin–orbit coupling, r²SCAN's mean masses were 8% off for the electrons of 12 semiconductors and 13% off for the holes of nine, which were mostly too light."}, "notes": ["A carrier's mass is the harmonic mean over directions.", "The distance to the next band is the least at one k-point, among the states within 0.1 eV of the edge.", "Spin–orbit coupling on its heavy atoms can change the masses markedly.", "Coordinates of k are in the reciprocal axes of the conventional cell.", "The remaining notes are on the crystal's structure and ground state.", "r²SCAN+rVV10 puts Cu's and Ag's filled d levels too high, so such a compound's gap is typically 1 to 2 eV too narrow, and can close.", "With spin–orbit coupling a gap in r²SCAN+rVV10 is usually too narrow, so it needn't be nearer the real one than the gap without."], "caution": "Some of these results are doubtful; see the notes after them.", "structure": {"cell": {"a": 7.33, "c": 21.33}, "sites": [["Ag", "3a", 0, 0, 0], ["In", "3a", 0, 0, 0.4858], ["Sn", "3a", 0, 0, 0.1845], ["Sn", "3a", 0, 0, 0.6677], ["Br", "9b", 0.0349, 0.3301, 0.9194], ["Br", "9b", 0.0278, 0.7002, 0.7413]], "relaxed_in": "r²SCAN+rVV10", "starting_structure": "a calculated one from the Alexandria database"}, "values": {"electron_mass_mₑ": 0.77, "electron_masses_by_direction_mₑ": {"in the ab plane": 0.78, "along c": 0.75}, "electron_density_of_states_mass_mₑ": 1.3, "effective_density_of_conduction_states_at_300_K_per_cm3": 3.9e+19, "conduction_bottom_at": "Γ", "distance_to_the_next_conduction_band_eV": 0.07, "hole_mass_mₑ": 0.49, "hole_masses_by_direction_mₑ": {"in the ab plane": 0.52, "along c": 0.45}, "hole_density_of_states_mass_mₑ": 0.46, "effective_density_of_valence_states_at_300_K_per_cm3": 7.9e+18, "valence_top_at": "Γ", "distance_to_the_next_valence_band_eV": 0.67}, "ground_state": {"method": "r²SCAN+rVV10", "program": "dft", "energy_above_hull_meV_per_atom": 101, "magnetic_order": "none"}, "notes_on_the_results": {"notes": ["With spin–orbit coupling the conduction bottom is at a point near k = (0, 0, 0.19), so the electrons' masses may differ from these.", "The remaining notes are on the crystal's structure and ground state.", "The crystal's relaxation moved far from the starting structure."]}, "run_times": {"this_property": ["r²SCAN+rVV10 single point with band energies, 2 runs (10 atoms, 32 k-points): 15 s (bands at 6 k-points) and 26 s (bands at 35 k-points) on 4 vCPUs (Intel Xeon).", "r²SCAN+rVV10 single point with band energies, 4 runs (10 atoms, 32 k-points): from 22 s (bands at 268 k-points) to 44 s (bands at 261 k-points) on 16 vCPUs (Intel Xeon), summing to 2.1 min.", "BoltzTraP2, band interpolation and Boltzmann transport (10 atoms, 4 bands, 538 irreducible k-points): 20 s on 4 vCPUs (AMD EPYC).", "Together these used 38 vCPU-minutes."]}}